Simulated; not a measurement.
{"title": "Cl• breaking the Ge–Ge back bond of (*Ge)₂(*GeCl)GeCl, on Ge(100)-(2×1), with one Cl on each dimer atom", "sort": "a radical's attack on a back bond", "process": "chemical etching, by neutral molecules or atoms in a vacuum, with no ions, light or solvent", "equation": "(*Ge)₂(*GeCl)GeCl + Cl(g) → (*Ge)(*GeCl)GeCl₂ + *Ge•", "notation": "A star marks an atom that is bound to the rest of the solid, a dot a dangling bond, and (g) one molecule or atom in the gas.", "surface": "Ge(100)-(2×1), with one Cl on each dimer atom.", "molecules": ["Cl, chlorine atom"], "series": [{"series": "A radical breaks one of a surface atom's bonds (the surface: Ge(100)-(2×1), with one Cl on each dimer atom; the site: 1; the bond: to *Ge (a back bond); the atom's end groups: Cl; the atom's bonds to the solid: 3; the atom that the radical attacks: the reacting one)", "what_changes": "the etchant", "here": "Cl"}, {"series": "A radical breaks one of a surface atom's bonds (the etchant: Cl; the surface: Ge(100)-(2×1), with one Cl on each dimer atom; the site: 1; the atom's end groups: Cl; the atom's bonds to the solid: 3; the atom that the radical attacks: the reacting one; the kind of bond: one to the solid)", "what_changes": "the bond", "here": "to *Ge (a back bond)"}, {"series": "A radical breaks one of a surface atom's bonds (the etchant: Cl; the atom's end groups: Cl; the atom's bonds to the solid: 3; the atom that the radical attacks: the reacting one; the kind of bond: one to the solid)", "what_changes": "the surface and its site, and where an atom has unlike bonds the one that breaks", "here": "Ge(100)-(2×1), with one Cl on each dimer atom; site 1; (*Ge)₂(*GeCl)GeCl; bond to *Ge (a back bond)"}, {"series": "A radical breaks one of a surface atom's bonds (the etchant: Cl; the surface: Ge(100)-(2×1), with one Cl on each dimer atom; the site: 1; the atom's end groups at first: Cl; the atom that the radical attacks: the reacting one; the kind of bond: one to the solid; the earlier steps' gas: Cl₂)", "what_changes": "the number of earlier steps on that atom, and where an atom has unlike bonds the one that breaks", "here": "0, (*Ge)₂(*GeCl)GeCl, bond to *Ge (a back bond)"}, {"series": "A radical breaks one of a surface atom's bonds (the etchant: X; the surface: Ge(100)-(2×1), with one X on each dimer atom; the site: 1; the bond: to *Ge (a back bond); the atom's end groups: X; the atom's bonds to the solid: 3; the atom that the radical attacks: the reacting one)", "what_changes": "the halogen X", "here": "Cl"}], "method": {"slab": "The slab was cut from the bulk crystal, with 7 atomic layers and an H-capped back. The lowest 2 layers and their H are held. For this record DFT relaxed all but the 32 held atoms of the slab's 80 (Ge₅₆H₁₆Cl₈), in a periodic cell of 11.31 by 11.31 Å at 90° (1.28 nm²) that is 25 Å high.", "dft": "Plane-wave PAW DFT, with a cutoff of 510 eV (around which the plane waves fade out), a 2×2 mesh of k-points shifted from Γ by 0.5 and 0.5 of a step, Gaussian smearing of 0.01 eV and a dipole correction. Each gas is one molecule in a box, at the same cutoff. Structures were converged on r²SCAN+rVV10's own forces, to 0.03 eV/Å unless a doubt says otherwise, by our optimiser, in which a learned potential only chooses the next point. Each energy is then a single point with a search for lower electronic states, magnetic ones included. The values in HSE06-D3(BJ), rev-vdW-DF2 and RPBE are such single points on r²SCAN+rVV10's structures, and not those methods' own minima or saddles. RPBE has no dispersion term, so can put a state that dispersion binds, as it does a large adsorbed molecule, far too high.", "search": "Paths were searched with the potential PET-MAD (PET-MAD-S 1.6, learned from r²SCAN without spin), with D3(BJ) added. From 2 choices of reacting atoms it relaxed 101 poses with the bonds half made, tried to climb from 10 of them to saddles, and drove the bonds from 10 other starts, and found 11 paths, repeats included. 3 of the lowest paths were then tried in DFT. The record gives one that runs downhill from the gas if there is one, and otherwise the lowest, preferring those without side reactions. A lower path, or another reaction altogether, may exist. Any barrier between the gas and the path's start wasn't searched for in DFT. Beside those counts, a second search from 26 new starts, with another learned potential, offered DFT two further paths. Paths that begin after some other reaction were refused. The lowest product was also sought by a second search, from new starts. Products with no other broken bond were also sought from every side of the bond. In a further try DFT led the etchant to the bond along 5 open lines, which PET-MAD had helped to choose. On a line, one of the etchant's atoms was held near points 0.2 Å apart while the rest relaxed roughly, and was then let go. Saddles were sought freely from the humps of any line that ended as asked. Of 5 starts, 3 gave the step's new bonds with no other change, and 2 took the etchant to another atom or bond. On 1 line of the former, the saddle that was found led elsewhere. DFT then repeated 2 refused starts, from this try or the earlier searches, with the same step at any atom that is equivalent by symmetry now counting. That gave no whole path that could be used.", "warnings": "The optimiser's points go through the program's interface for dynamics, which can warn of a trajectory's energy whenever the search jumps to an unrelated structure. A real change of electronic state at a given structure shows against its single point, and is then listed as a doubt."}, "known_errors": ["For five abstractions of H from silanes and germane by H or Br atoms in the gas, whose measured activation energies are 0.03 to 0.22 eV, r²SCAN+rVV10 and HSE06-D3(BJ) gave no barrier, and CCSD(T) on r²SCAN+rVV10's paths was 67% too low, so all missed our mark. The highest step of one atom's removal didn't predict the measured activation energies of eight whole etches of Si and SiO₂, and missed our mark. Three of those, all by halogens or their atoms, had a stage for which no path to a stable product was found, and the other five were off by 0.8 eV on average (about 80%).", "In a random 44 steps with a whole barrier, a harder search from another seed moved that by a mean 0.04 eV (3%), and lowered no highest saddle by over 0.05 eV, but in two it found only a barrier 0.3 or 0.5 eV (5 or 48%) higher. Of eight with a partial or stray path, it lowered one by 1.05 eV (75% of those barriers' mean). Of 11 with no barrier, it gave a saddle in one. ", "Energies are electronic ones, extrapolated to no smearing, with no zero-point, thermal or entropy terms and no spin–orbit coupling. They hold for this slab and coverage, and the slab's size wasn't varied for this case."], "doubts": ["Semilocal DFT spreads an unpaired electron too widely, which usually lowers a radical's barriers, and can remove them.", "Spin–orbit coupling is left out. It lowers a free halogen atom more than a bound one, so energies from the gas are too low, slightly for Cl and most for I.", "Some of these results are doubtful; see the notes after them."], "reacting_bonds": {"mechanism_searched": "The radical binds to the reacting Ge atom, and the bond parts. An attack on the bond's other atom is another step.", "site_and_mechanism": "directly", "bonds_to_form": ["Ge49–Cl81"], "bonds_to_break": ["Ge49–Ge41"]}, "outcome": "No saddle was found, and the barrier is unknown. The path's start and end are nearly one structure, at -1.48 eV from the reactants apart, and the way there wasn't calculated. One line along which DFT led the etchant ended with the step's bonds made and parted, but only after the etchant had bound to another atom and been led on from there.", "values": [{"quantity": "barrier", "definition": "No saddle was found, in r²SCAN+rVV10. The other methods didn't test that.", "eV": null}, {"quantity": "reaction energy", "definition": "The energy of the path's end less that of the reactants apart. It's negative where the step releases energy. The product is the minimum in which this path ends, and may not be the lowest.", "eV": null, "withheld_because": ["The path's end isn't the equation's product, since Ge49–Ge41 formed again as it relaxed."]}, {"quantity": "reaction energy to the lowest product found", "definition": "The same equation's energy, to the lowest product of a separate search over sites and conformers, which a learned potential proposed and DFT relaxed. No path to that product was calculated. This case's series take this value. Its route or site: directly. In it Ge41 is bonded to Ge36, Ge56 and Ge33; Ge49 is bonded to Cl81, Cl73, Ge42 and Ge52; Cl81 is bonded to Ge49.", "eV": {"r²SCAN+rVV10": -1.49, "HSE06-D3(BJ)": -1.37, "rev-vdW-DF2": -1.62, "RPBE": -0.89}, "agreement": "The slab's 3 methods with dispersion agree on the sign, and span 0.25 eV, or 17% of r²SCAN+rVV10's value. RPBE, without dispersion, has the same sign as r²SCAN+rVV10."}], "notes": ["DFT's first path began at -1.48 eV from the reactants apart in r²SCAN+rVV10, had no saddle, and left the barrier unknown. It then tried the proposed paths that have saddles. That gave no path, so this record gives the first."], "states": {"about": "All of these are r²SCAN+rVV10's, unless a key names another method. An atom's number is its place in the cell, and a bonded neighbour is any atom within about 1.3 times the sum of the covalent radii, which at a saddle can be a mere contact. Bader's charges are left out where their basins were doubtful, and on a slab with covalent bonds between like atoms, where their signs can mislead. Löwdin's are on another scale, and are too positive by the electrons that their orbitals miss, as their mean shows. Atoms' moments are Hirshfeld's. A slab's gap and edges are those of the whole thin slab at its k-points, surface states and underside included, so they aren't the material's own. Those points omit Γ, so they can overstate even the slab's gap, and serve only to compare states. The dipole is the whole cell's, and is positive where its positive end is on top.", "in_order": [{"state": "the surface before the step", "is": "a minimum", "lengths_Å": {"Ge49–Ge41": 2.45}, "bonded_neighbours_Å": {"Ge41": "Ge49 2.45, Ge56 2.45, Ge36 2.46, Ge33 2.47", "Ge49": "Cl73 2.15, Ge41 2.45, Ge42 2.45, Ge52 2.52"}, "loewdin_charges_e": {"Ge41": -0.01, "Ge49": 0.32, "mean of all atoms": 0.03}, "gap_eV": {"r²SCAN+rVV10": 1.32, "HSE06-D3(BJ)": 1.74}, "band_edges_from_the_vacuum_eV": {"r²SCAN+rVV10": {"highest_filled": -6.41, "lowest_empty": -5.09}, "HSE06-D3(BJ)": {"highest_filled": -6.68, "lowest_empty": -4.93}}, "dipole_e_Å": -1.13}, {"state": "the arriving gas", "is": "an atom of Cl", "bonded_neighbours_Å": {"Cl81": "none"}, "loewdin_charges_e": {"Cl81": 0.01, "mean of all atoms": 0.01}, "moments_muB": {"molecule": 1.0, "Cl81": 1.0}}, {"state": "the path's end", "is": "a minimum", "lengths_Å": {"Ge49–Cl81": 2.24, "Ge49–Ge41": 2.87}, "bonded_neighbours_Å": {"Ge41": "Ge36 2.45, Ge56 2.47, Ge33 2.47, Ge49 2.87", "Ge49": "Cl73 2.18, Cl81 2.24, Ge42 2.51, Ge52 2.56, Ge41 2.87", "Cl81": "Ge49 2.24"}, "loewdin_charges_e": {"Ge41": -0.01, "Ge49": 0.47, "Cl81": -0.24, "mean of all atoms": 0.03}, "gap_eV": {"r²SCAN+rVV10": 0.0, "HSE06-D3(BJ)": 0.0}, "dipole_e_Å": -1.21}]}, "structures": {"about": "Positions in Å of the reacting groups and the atoms that hold them, with the vacuum along +z. The minima and saddles are r²SCAN+rVV10's. The slab is periodic in its plane, so two bonded atoms may be printed a cell apart.", "the path's end": "Ge33 2.84 5.64 12.73; Ge36 5.64 2.84 12.46; Ge41 4.40 4.23 14.04; Ge42 7.12 7.01 14.09; Ge49 6.48 5.23 15.74; Ge52 7.97 3.19 15.30; Ge56 3.38 2.33 15.25; Cl73 4.71 5.62 16.96; Cl81 7.96 5.75 17.34"}, "notes_on_the_results": {"doubts": ["The program warned of the electronic state or energy of the lowest product (changed spin).", "One of the potential's lowest adsorbed complexes reacted as DFT relaxed it, by this step or another, so there may be a way with no barrier.", "In the path's end the total moment doesn't fit the number of electrons, since levels are partly filled over the k-points. That is no true spin state of one reacting site."]}, "run_times": ["search for the step's paths with the learned potential PET-MAD and D3(BJ) (81 atoms): 1,324 s on 16 vCPUs (AMD EPYC).", "starts for a second search with the learned potential PET-MAD and D3(BJ) (81 atoms): 129 s on 8 vCPUs (AMD EPYC).", "searches for saddles and their ends with a learned potential, and not DFT (81 atoms): 82 s on one shared H100.", "single points on a second search's paths with the learned potential PET-MAD and D3(BJ) (81 atoms): 68 s on 4 vCPUs (AMD EPYC).", "r²SCAN+rVV10 relaxation, with the learned potential PET-MAD choosing the steps, 7 runs (80 to 81 atoms): 46 to 1,843 s each on 16 vCPUs (AMD EPYC, Intel Xeon).", "r²SCAN+rVV10 single point, with a search for lower electronic states, 8 runs (80 to 81 atoms): 91 to 881 s each on 16 vCPUs (AMD EPYC, Intel Xeon).", "r²SCAN+rVV10 relaxation of a molecule in the DFT code, with the learned potential PET-MAD choosing the steps (1 atoms): 75 s on 8 vCPUs (AMD EPYC).", "r²SCAN+rVV10 single point of a molecule in the DFT code, with a search for lower electronic states (1 atoms): 127 s on 8 vCPUs (AMD EPYC).", "r²SCAN+rVV10 search for saddles and their ends in the DFT code, with the learned potential PET-MAD choosing the steps, 4 runs (81 atoms): 3,571 to 10,562 s each on 16 vCPUs (AMD EPYC, Intel Xeon).", "search for the lowest product with the learned potential PET-MAD and D3(BJ) (81 atoms): 99 s on 16 vCPUs (Intel Xeon).", "first guesses at the step's saddles with the learned potential PET-MAD and D3(BJ) (81 atoms): 155 s on 16 vCPUs (AMD EPYC).", "relaxations with a learned potential, and not DFT (81 atoms): 9 s on one shared H100.", "checks of the proposed structures with the learned potential PET-MAD and D3(BJ) (81 atoms): 12 s on 8 vCPUs (AMD EPYC).", "rev-vdW-DF2 single point, with a search for lower electronic states, 3 runs (80 to 81 atoms): 99 to 149 s each on 16 vCPUs (AMD EPYC, Intel Xeon 6975P-C).", "RPBE single point, with a search for lower electronic states, 3 runs (80 to 81 atoms): 53 to 167 s each on 16 vCPUs (AMD EPYC, Intel Xeon).", "HSE06-D3(BJ) single point, with a search for lower electronic states (81 atoms): 765 s on 32 vCPUs (AMD EPYC).", "rev-vdW-DF2 single point of a molecule in the DFT code, with a search for lower electronic states (1 atoms): 102 s on 8 vCPUs (AMD EPYC).", "RPBE single point of a molecule in the DFT code, with a search for lower electronic states (1 atoms): 35 s on 8 vCPUs (AMD EPYC).", "HSE06-D3(BJ) single point of a molecule in the DFT code, with a search for lower electronic states (1 atoms): 33 s on 8 vCPUs (AMD EPYC).", "HSE06-D3(BJ) single point, with a search for lower electronic states, 2 runs (80 to 81 atoms): 20 to 23 s each on one H200.", "r²SCAN+rVV10 force constants by finite differences in the DFT code, 2 runs (80 to 81 atoms): 537 to 1,358 s each on 16 vCPUs (AMD EPYC).", "r²SCAN+rVV10 force constants by finite differences in the DFT code (1 atoms): 80 s on 8 vCPUs (AMD EPYC).", "search for open lines to the bond with the learned potential PET-MAD and D3(BJ) (81 atoms): 645 s on 16 vCPUs (AMD EPYC).", "r²SCAN+rVV10 search for a direct attack in the DFT code, with the learned potential PET-MAD choosing the steps, 7 runs (81 atoms): 3,249 to 9,356 s each on 16 vCPUs (AMD EPYC, Intel Xeon).", "search for an intact product with the learned potential PET-MAD and D3(BJ) (81 atoms): 195 s on 16 vCPUs (Intel Xeon)."]}